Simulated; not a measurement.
{"formula": "SrTiO3", "space_group": "Pm-3m", "property": "relaxed structure and ground state", "method": {"name": "optB88-vdW", "program": "VASP 6.6.1", "in_general": "The crystal is relaxed with density functional theory in VASP, a plane-wave PAW code, using optB88-vdW, a nonlocal van der Waals functional, with spin. DFT starts from a learned potential's guess (PET-MAD or PET-OMat) where that lies near the starting structure, and from the starting structure too where the guess goes far. A few collinear magnetic orders are tried wherever a moment survives, and the relaxation keeps the starting symmetry unless such an order lowers it. All this is at 0 K, for perfectly ordered crystals, without zero-point energy, spin–orbit coupling or a Hubbard U. VASP gives the energies, forces and stresses, and our own optimiser moves the atoms and the cell, with the stress corrected for the finite cutoff."}, "structure": {"cell": {"a": 3.922}, "sites": [["Sr", "1a", 0, 0, 0], ["Ti", "1b", 0.5, 0.5, 0.5], ["O", "3c", 0, 0.5, 0.5]], "relaxed_in": "optB88-vdW", "starting_structure": "a measured one from the Crystallography Open Database", "before_relaxation": {"space_group": "Pm-3m", "cell": {"a": 3.905}, "sites": [["Sr", "1a", 0, 0, 0], ["Ti", "1b", 0.5, 0.5, 0.5], ["O", "3c", 0, 0.5, 0.5]]}}, "values": {"volume_Å3_per_atom": 12.06, "density_g_per_cm3": 5.05, "formation_energy_eV_per_atom": -3.479, "band_gap_eV": 1.86, "least_direct_gap_eV": 2.21, "magnetic_order": "none"}, "measured": ["Measured at an unlisted temperature: a = 3.905 Å (Longo et al., Physical Chemistry Chemical Physics, 2010; COD 7212245). The relaxed volume is 1.3% larger."], "notes_on_the_results": {"notes": ["Relaxed SrTiO₃: space group Pm-3m, 5 atoms in the primitive cell, 12.06 Å³ per atom, 5.05 g/cm³", "Neighbours: Sr has 12 O at 2.77 Å [SrO₁₂ cuboctahedron]. Ti has 6 O at 1.96 Å [TiO₆ octahedron]. O has 2 Ti at 1.96 Å (180° apart) and 4 Sr at 2.77 Å. The shortest Sr–Ti distance is 3.40 Å, Sr–Sr 3.92 Å and Ti–Ti 3.92 Å.", "Formation energy: −3.479 eV per atom, from fcc Sr (space group Fm-3m), hcp Ti (space group P6_3/mmc) and O₂ molecules.", "Magnetism: no moments survive from a start with parallel spins.", "Band gap (optB88-vdW): 1.86 eV, indirect, from R to Γ. The least direct gap is 2.21 eV, at Γ."]}, "run_times": {"this_calculation": ["VASP, optB88-vdW single point, 2 runs (5 atoms): 18 s (5×5×5 k-mesh, spin-polarised, light settings) and 31 s (500 k-points) on 16 vCPUs (AMD EPYC).", "The learned potential PET-OMat, finite-difference Hessian to precondition DFT's relaxation (5 atoms): 9 s on 4 vCPUs (Intel Xeon).", "VASP, optB88-vdW relaxation (5 atoms, 5×5×5 k-mesh, 3 steps): 48 s on 16 vCPUs (AMD EPYC).", "VASP, optB88-vdW single point with band energies (5 atoms, 128 k-points, bands at 49 k-points): 30 s on 16 vCPUs (AMD EPYC).", "Together these used 34 vCPU-minutes."]}}